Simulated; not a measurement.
{"formula": "HfC", "space_group": "Fm-3m", "property": "phonon-limited electrical resistivity", "method": {"name": "Harmonic phonons and their coupling to the electrons by linear response in PBEsol, with spin–orbit coupling, and then the Boltzmann equation, whose result our own script scales to the converged plasma energy", "program": "dft", "known_error": "In our tests on 16 heavy metals it gave 0.6 to 1.3 times the measured resistivities, and typically 0.85 times."}, "notes": ["The mesh of phonons stands for a supercell 13 Å wide. The electrons' smearing of 0.4 eV, with which the phonons were calculated, can hide a weak charge-density wave. For the sums over the Fermi surface, the phonons and their coupling were interpolated onto a much denser mesh.", "The wire is a square one along an edge of the cubic cell, whose walls scatter every electron diffusely. Wires in other directions may differ: in our two tests on cubic metals, they gave up to 7% more in NiAl, and about twice as much in ReO₃.", "In our tests on 19 superconductors, which were without spin–orbit coupling, λ in PBEsol missed the value inferred from experiment by a factor of 1.4 on average.", "It's in PBEsol since the DFT code's linear response in r²SCAN doesn't take spin–orbit coupling."], "caution": "Some of these results are doubtful; see the notes after them.", "values": {"resistivity_300K_microohm_cm": 15, "resistivity_rise_300K_percent_per_K": 0.51, "resistivity_77K_microohm_cm": 1.1, "resistivity_of_8nm_wire_along_best_of_three_axes_300K_microohm_cm": 45, "current_weighted_mean_free_path_300K_nm": 25, "drude_lifetime_300K_fs": 30, "electronic_thermal_conductivity_by_wiedemann_franz_300K_W_per_m_K": 48, "plasma_energy_eV": 3.3, "root_mean_square_fermi_speed_1e6_m_per_s": 0.63, "states_of_both_spins_at_fermi_level_per_eV_per_atom": 0.13, "electron_phonon_coupling_lambda": 0.17, "transport_electron_phonon_coupling": 0.2, "phonon_energy_below_which_half_of_the_transport_coupling_lies_meV": 60, "phonon_energy_below_which_half_of_the_resistivity_at_77K_lies_meV": 17}, "measured": ["The measured resistivity is 37 μΩ cm, at an unstated temperature, on a bulk sample (quoted by Magnuson et al., arXiv:2112.14099, 2021).", "A measured resistivity includes scattering by defects, and in a magnet by spins.", "Measured: resistivity 37 μΩ cm (298 K).", "Measured: resistivity 37 μΩ cm (295 K, handbook value).", "Measured: resistivity 37 μΩ cm (cubic (A1))."], "structure": {"cell": {"a": 4.641}, "sites": [["Hf", "4a", 0, 0, 0], ["C", "4b", 0.5, 0.5, 0.5]], "relaxed_in": "r²SCAN", "starting_structure": "a calculated one from the Materials Project"}, "ground_state": {"method": "r²SCAN", "program": "dft", "energy_above_hull_meV_per_atom": 0, "magnetic_order": "none"}, "notes_on_the_results": {"notes": ["The values aren't for the structure given, but for the one to which it relaxes again in PBEsol without spin–orbit coupling, where its volume is 2.2% smaller.", "In μΩ cm, the resistivity is 1207 times the transport coupling, λ_tr, over the square of the plasma energy in eV, times 0.73 for how fully 300 K excites the phonons, and times 0.93 for the rest: the current favours the states that scatter least, and the bands change within kT of the Fermi level. The rise with temperature and the value at 77 K are by Ziman's formula, which at 77 K lay 10 to 80% above the full Boltzmann equation in our tests.", "The mean free path isn't scaled to the converged plasma energy, and its convergence with the mesh for the Fermi surface wasn't checked. With an eighth of the points on the mesh for the Fermi surface, the resistivity comes out 2% higher, and the wire's differs by 17%. The density of states on the mesh for the Fermi surface is 4% above the converged one, so λ is probably about as much too high. The figure that is given for the states at the Fermi level is the converged one, and not the mesh's. The phonons' own mesh wasn't refined."]}, "run_times": {"this_property": ["PBEsol single point (2 atoms, 7×7×7 k-mesh): 4 s on 4 vCPUs (Intel Xeon).", "PBEsol relaxation, 2 runs (2 atoms, 4 steps): 4 s (20×20×20 k-mesh) and 6 s (15×15×15 k-mesh) on 4 vCPUs.", "PBEsol+SOC DFPT electron–phonon coupling with its ground state, Boltzmann resistivity and Eliashberg equations (2 atoms, 12×12×12 k-mesh, 4×4×4 q-mesh, 30×30×30 fine k- and q-mesh): 13 min on 60 vCPUs (Intel Xeon).", "Together these used 13 vCPU-hours."]}}